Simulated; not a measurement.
{"formula": "Na3Sn2ClF6", "space_group": "R-3c", "property": "lattice thermal conductivity", "of": {"temperature_K": 300}, "method": {"name": "the phonons' Boltzmann equation with three-phonon, four-phonon and isotope scattering, and wave-like tunnelling between branches, on forces from r²SCAN", "program": "The DFT code, phono3py 4.13 and FourPhonon 1.3, with our own scripts for the force constants", "known_error": "In our tests near 300 K, some in PBEsol, crystals that were too anharmonic for this method or had imaginary modes came out at 0.3 to 4 times the measured value."}, "notes": ["The crystal is taken as perfectly ordered, and any mixing of its elements on one kind of site, as in a solid solution, would usually lower the conductivity, and greatly if their masses differ widely.", "An element's sites are numbered in the order in which the structure lists them.", "Wavevectors q are in the reciprocal axes of the conventional cell.", "The values leave out spin–orbit coupling.", "The remaining notes are on the crystal's structure and ground state.", "The gap of a halide in r²SCAN is typically 25 to 35% too narrow, by our tests."], "caution": "Some of these results are doubtful; see the notes after them.", "structure": {"cell": {"a": 5.722, "c": 42.993}, "sites": [["Na", "6b", 0, 0, 0], ["Na", "12c", 0, 0, 0.1844], ["Sn", "12c", 0, 0, 0.1081], ["Cl", "6a", 0, 0, 0.25], ["F", "36f", 0.0434, 0.418, 0.3069]], "relaxed_in": "r²SCAN", "starting_structure": "a calculated one from the Materials Cloud three-dimensional crystals database, as copied in the data set Massive Atomic Diversity"}, "values": {"conductivity_W_per_m_K": null}, "ground_state": {"method": "r²SCAN", "program": "dft", "energy_above_hull_meV_per_atom": 0, "magnetic_order": "none"}, "notes_on_the_results": {"notes": ["The conductivity isn't settled, since at 300 K the calculated widths of its phonons are on average 9.0% of their frequencies, and we trust this perturbation theory only up to 8%. The fitted force constants give no imaginary phonon.", "The solution itself came to 0.81 W/(m K), as a mean over directions. That and the figures below may be far off, and count as no values. In our tests, crystals that were too anharmonic mostly came out at 0.4 to 0.9 times their measured conductivities, but CuI at 4 times. The force constants were fitted to the forces in 58 randomly displaced supercells, with Born charges found by perturbation theory with r²SCAN.", "By direction, the solution came to 0.95 W/(m K) in the plane of a and b, and 0.54 along c.", "The heat capacity is 2.21 MJ/(m³ K). In displacements as large as classical thermal motion's, the cubic forces are 26% of the harmonic ones. The strongest bonds set that figure, which says little of a loosely held atom. Over all the modes, most of which carry little heat, the phonons' widths are on average 9.0% of their frequencies. Four-phonon collisions make 16% of the scattering of those that carry the heat.", "Half of the heat is carried by phonons below 36 cm⁻¹, and nine tenths below 176, in a spectrum that reaches 508 and whose widest gap runs from 307 to 391. Half is carried by free paths of over 4.3 nm, in modes that hold 1.4% of the heat capacity. Half is carried by phonons that are faster than 1.5 km/s, and half by those that live longer than 3.0 ps. These medians follow whichever modes still carry the heat, so more scattering can raise them.", "By frequency, in steps of 50 cm⁻¹ from zero, the shares of the heat are 66, 13, 9, 4, 3 and 2%, with 4% above 300. By branch, counted from the lowest at each wavevector, the first 6 carry 16, 19, 10, 7, 14 and 4%, and the other 66 together 29%.", "These are the 8 modes with the largest shares of the heat on this mesh of 243 wavevectors, each with its number of equivalent wavevectors, its frequency, speed and lifetime, and their joint share: branch 2 at q = (1/9, 0, 0), ×6, 13 cm⁻¹, 1.7 km/s, 20 ps, 5.5%; branch 3 at q = (1/9, 0, 0), ×6, 25 cm⁻¹, 3.1 km/s, 5.8 ps, 5.4%; branch 1 at q = (1/9, 0, 0), ×6, 13 cm⁻¹, 1.7 km/s, 13 ps, 3.3%; branch 5 at q = (0, 0, 1), a wave that triples the cell, ×2, 24 cm⁻¹, 2.9 km/s, 8.6 ps, 2.7%; branch 5 at q = (0, 1/9, 1), ×6, 32 cm⁻¹, 2.6 km/s, 4.5 ps, 2.6%; branch 5 at q = (1/9, 0, 1), ×6, 31 cm⁻¹, 2.5 km/s, 4.5 ps, 2.4%; branch 1 at q = (0, 1/9, 1), ×6, 18 cm⁻¹, 1.7 km/s, 9.0 ps, 2.1%; branch 2 at q = (0, 1/9, 1), ×6, 20 cm⁻¹, 1.8 km/s, 7.8 ps, 2.1%. The modes nearest Γ also stand for the longer waves that the mesh misses, so their shares, and those of the lowest frequencies, depend on the mesh. The four-phonon rates are sampled at random, so the lifetime and share of a mode that is scattered mostly that way can be far off.", "It would be 12% higher without four-phonon scattering, the same with one isotope of each element, and the same by relaxation times, which treat every collision as resisting the flow. Tunnelling between modes gives 42% of it, or 0.34 W/(m K), which is left out of the shares of the heat above. Our own correction for the longest sound waves, which phono3py's mesh samples poorly, gives 8% of the conductivity. In grains of 100 nm, whose walls scatter every phonon, it is 0.77 W/(m K), or 95% as much. That includes 0.34 W/(m K) of tunnelling, which was calculated again with the walls' scattering added to the modes' widths. Of the heat in those grains, tunnelling aside, half is carried below 41 cm⁻¹ and nine tenths below 188, and the lowest three branches carry 42%. With tunnelling, the conductivity within such a grain is 0.91 W/(m K) along a, 0.91 along b and 0.50 along c. Tunnelling isn't calculated again for the mean values without four-phonon scattering and with one isotope of each element, but is held at 0.34 W/(m K).", "By the fitted force constants, the lowest optical mode at Γ is 28 cm⁻¹, moving the atoms mostly perpendicular to c, with 56% of its kinetic energy on Sn, 28% on F and 16% on Na (10% on Na2); and the lowest mode of the waves that double the cell, at q = (0, 0, 3/2), is 19 cm⁻¹, moving the atoms mostly perpendicular to c, with 53% of its kinetic energy on Sn, 26% on F and 15% on Na (10% on Na2). Under 40 cm⁻¹ the fit can be off by tens of cm⁻¹, and can hide a weak instability. A mode can be low because its atoms are heavy, so these shares needn't show which atom is held most loosely.", "At 300 K its phonons are strongly damped. Heat then also shifts their frequencies, which is left out, and can change the value by a third or more.", "A separate calculation of its harmonic spectrum, by frozen waves, found no imaginary mode at its own wavevectors."]}, "run_times": {"this_property": ["Drawing of randomly displaced supercells: 2 s on 4 vCPUs (AMD EPYC).", "r²SCAN single point, 62 runs: from 8 s (72 atoms, 4 k-points) to 31 s (120 atoms, 6 k-points) on 16 vCPUs, summing to 17 min.", "r²SCAN DFPT permittivity and Born charges with their ground state (24 atoms, 32 k-points, further k-points of its own for the field's response): 22 s on 16 vCPUs (AMD EPYC).", "phono3py and FourPhonon, phonon Boltzmann transport with three-phonon scattering and randomly sampled four-phonon processes, after a fit of force constants to given forces (24 atoms, 243 three-phonon q-points): 4.8 min on 16 vCPUs (AMD EPYC).", "Together these used 5.8 vCPU-hours."]}}